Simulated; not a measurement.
{"formula": "PrZnSbO", "space_group": "P4/nmm", "property": "orbital make-up of the electronic states", "method": {"name": "r²SCAN, with Löwdin's projections of the states", "program": "our DFT code", "known_error": "In our tests on 61 crystals, our DFT code and VASP agreed within 0.05 eV on a centre and 1 point on a share nine times in ten, but another choice of orbitals often changes a share by 10 to 60% of itself, and typically moves a centre by 0.1 eV, or by 0.3 for an early metal's d and 0.7 for a metal's p."}, "notes": ["Our DFT code projects the states on free atoms' orbitals, made orthogonal by Löwdin's method, and our own script averages over energy, so counts and shares are approximate.", "A shell's centre is the mean energy of the middle 80% of its filled states, over all its element's atoms, and its marks are the means around their 10% and 90% points. Its count includes its share of the bonds, so a formally empty shell has one too.", "What a shell has below the lowest energy that is counted, as in the 2s bands of N, O and F, is left out, so its count can be short.", "In our tests against measurement (in arXiv:1505.05245 and arXiv:2007.11150), r²SCAN put the d states of Zn and Cd 1.6 to 3.2 eV too high.", "Energies are from the valence-band top, and states are counted down to −12 eV, or −17 for Zn 3d and Sb 5s. A shell may have gaps between its marks, so its centre is a mean and needn't be a level. Weight in a distant band can pull a mark far out, and the centre too.", "The shares of the highest filled and the lowest empty state are means over any states that are degenerate with them. Those within 0.3 eV can differ, since a flatter band nearby can outweigh that state.", "The d shell of Pr is wide enough to take in part of the neighbours' states, so its weight in the filled states can be too high.", "These states are calculated without spin–orbit coupling, which would split Sb 5p, and could mix or swap the make-up of the band edges.", "The remaining notes are on the crystal's structure and ground state.", "Pr is calculated as trivalent, with its 4f electrons held in the core, so their moment and levels are left out. Its PAW file is pslibrary's, regenerated with an added f projector that was set by agreement with VASP.", "Pr's filled 4f level can really lie above the anions' bands, and narrow the gap greatly.", "The ground state's band edges weren't searched for again with spin–orbit coupling, so its gap with that may be too wide. The ground state's two gaps alone don't show whether spin–orbit coupling has inverted the bands.", "With spin–orbit coupling a gap in r²SCAN is usually too narrow, unless the bands are inverted, so it needn't be nearer the real one than the gap without.", "The ground state's values with spin–orbit coupling are our DFT code's without it, plus the changes that VASP finds in r²SCAN, since our DFT code can't add it with our PAW files that hold 4f electrons in the core."], "caution": "Some of these results are doubtful; see the notes after them.", "structure": {"origin_choice": 2, "cell": {"a": 4.198, "c": 9.61}, "sites": [["Pr", "2c", 0.25, 0.25, 0.3811], ["Zn", "2a", 0.75, 0.25, 0], ["Sb", "2c", 0.25, 0.25, 0.821], ["O", "2b", 0.75, 0.25, 0.5]], "relaxed_in": "r²SCAN", "starting_structure": "a calculated one from the Materials Project"}, "values": {"filled_shells": {"Pr 5d": {"electrons_per_atom": 1.4, "centre_eV": -4.49, "lower_mark_eV": -6.5, "upper_mark_eV": -1.9}, "Zn 3d": {"electrons_per_atom": 10.0, "centre_eV": -7.8, "lower_mark_eV": -8.1, "upper_mark_eV": -7.5}, "Sb 5s": {"electrons_per_atom": 1.7, "centre_eV": -9.55, "lower_mark_eV": -10.8, "upper_mark_eV": -5.1}, "Sb 5p": {"electrons_per_atom": 4.4, "centre_eV": -2.73, "lower_mark_eV": -5.7, "upper_mark_eV": -0.9}, "O 2p": {"electrons_per_atom": 4.8, "centre_eV": -4.38, "lower_mark_eV": -5.2, "upper_mark_eV": -3.3}}, "shares_within_0.3_eV_of_the_valence_band_top_percent": {"Sb 5p": 82, "Pr 5d": 9, "O 2p": 3, "Zn 3d": 2, "the rest": 3}, "shares_within_0.3_eV_of_the_conduction_band_bottom_percent": {"Pr 5d": 7, "Sb 5p": 3, "Zn 3d": 1, "O 2p": 1, "the rest": 88}, "shares_of_the_highest_filled_state_percent": {"Sb 5p": 83, "Pr 5d": 7, "O 2p": 5, "Zn 3d": 3, "the rest": 2}, "shares_of_the_lowest_empty_state_percent": {"Pr 5d": 9, "Zn 3d": 1, "the rest": 90}}, "ground_state": {"method": "r²SCAN", "program": "our DFT code", "energy_above_hull_meV_per_atom": 0, "magnetic_order_without_4f_moments": "none"}, "notes_on_the_results": {"notes": ["The rest of the states lies in shells that aren't named, such as most elements' outer s, or in no orbital, as between the atoms. At the conduction-band bottom it is so large that the named shells are a poor description. Most metals' empty p shells aren't projected on, so their neighbours' counts and shares take in part of that weight.", "The remaining notes are on the crystal's structure and ground state.", "Without spin–orbit coupling, a narrow gap in r²SCAN of a compound of Sb, Te, Hg or Tl can be too wide as well as too narrow."]}, "run_times": {"this_property": ["Our DFT code, r²SCAN single point with density of states (8 atoms, 147 k-points, 1,014-point k-mesh for the density of states): 8 s on 16 vCPUs (AMD EPYC)."]}}